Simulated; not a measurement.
{"formula": "AgMg2AlTe4", "space_group": "I-42m", "property": "point defect", "of": {"defect": "Be on Al's site"}, "method": {"name": "r²SCAN+rVV10 supercell at one k-point, searched from several starting structures in PBEsol, corrected for its size, and set against HSE06's band edges", "program": "VASP 6.6.1, with our DFT code for the band edges and the permittivity, and pydefect 0.10.1 for the correction", "known_error": "Twenty-four acceptors' levels were 0.26 eV from measured ones on average, and mostly too deep; formation energies were 0.5 eV off for Schottky and Frenkel pairs, nearly all in halides, and a like calculation of neutral oxygen vacancies was 0.8 eV off."}, "notes": ["Charges from +1 to −1 were calculated, in a supercell of 48 atoms whose images lie 11.9 Å apart. There, at one mean-value k-point, away from Γ, VASP relaxed nine defect structures with PBEsol, and then, with r²SCAN+rVV10, the best at each charge that the defect held. A relaxation stops, often at its first step in the second functional, once it is predicted to gain under 4 meV more in the first or 8 meV in the second, and that gain is counted. One that runs out of steps may have up to 50 meV left. The size correction (after Kumagai and Oba) uses a static permittivity of 8.0 to 8.1 by axis.", "The remaining notes are on the crystal's structure and ground state.", "r²SCAN+rVV10 puts Cu's and Ag's filled d levels too high, so such a compound's gap is typically 0.6 to 1.1 eV too narrow, and can close.", "With spin–orbit coupling a gap in r²SCAN+rVV10 is usually too narrow, so it needn't be nearer the real one than the gap without."], "caution": "Some of these results are doubtful; see the notes after them.", "structure": {"cell": {"a": 6.402, "c": 12.414}, "sites": [["Ag", "2a", 0, 0, 0], ["Mg", "4d", 0, 0.5, 0.25], ["Al", "2b", 0, 0, 0.5], ["Te", "8i", 0.2378, 0.2378, 0.3794]], "relaxed_in": "r²SCAN+rVV10", "starting_structure": "a calculated one from the Alexandria database"}, "values": {"host_band_gap_eV": 2.68, "stable_charges": [0, -1], "transition_levels": [{"charges": "0/-1", "above_valence_band_eV": 0.47, "below_conduction_band_eV": 2.2}], "formation_energy_with_fermi_level_at_valence_band_top_eV": {"0": 1.05, "-1": 1.52}, "formation_energy_with_fermi_level_in_mid_gap_eV": 0.18, "growth_for_these_energies": {"favours_the_defect": "most", "chemical_potentials_from_elements_at_0_K_eV": {"Be": -0.83, "Al": -1.34}, "in_equilibrium_with": ["the phases into which the crystal would decompose, in its place", "solid MgTe from the Materials Project", "solid AgAlTe₂ from the Materials Project", "solid Ag₂Te from the Materials Project", "solid BeTe from the Materials Project", "solid MgTe₂ from the Materials Project"]}, "unpaired_electrons": {"0": 1, "-1": 0}}, "ground_state": {"method": "r²SCAN+rVV10", "program": "our DFT code", "energy_above_hull_meV_per_atom": 6, "magnetic_order": "none"}, "notes_on_the_results": {"notes": ["Aligned by the mean electrostatic potential, HSE06's valence-band top lies 0.31 eV below r²SCAN+rVV10's, and its conduction-band bottom 0.07 eV above r²SCAN+rVV10's, whose gap is 2.30 eV with the supercell's settings. These values leave out spin–orbit coupling, which narrows the ground state's gap by 0.19 eV. Unless it is said below, a deep level stays put while those edges move, so its depth changes by that edge's shift.", "No positive state was found to be stable in the gap (though the crossing (+1/0) lies only 0.18 eV inside the valence band).", "At a charge of −1, it has 4 Te at 2.46 Å, where Al had 4 Te at 2.62 Å. At a charge of 0, with one unpaired electron and 48% of the atoms' spin on four Te and two Ag, it has 4 Te at 2.45 Å, where Al had 4 Te at 2.62 Å.", "These energies put the crystal 6 meV per atom above its competing phases of other formulas, which is within the functional's error, so it is taken as level with them, which narrows the chemical potentials' range or fixes them.", "The following capture's numbers are only for information, and aren't settled, since its level may in truth be shallow. At a charge of 0 the defect can capture an electron from the conduction-band bottom, which frees 2.20 eV. The atoms then move, by 1.1 amu^½ Å in mass-weighted distance, and give 0.09 eV to phonons, so the emission peaks at 2.11 eV. Of that relaxation, 0.06 eV is the correction for the cell's size, mostly for the ions' polarisation beyond it. The motion and its forces are only those within the cell. They relax too little within the cell for the phonons' energy to be told from noise, but by a classical estimate the band is 0.16 eV wide at half its height at 300 K. As it came, that energy is 25 meV, for a Huang–Rhys factor of 3.5, which is only for information. The two states' parabolas cross 12.6 eV up, which is the classical barrier to capture without light. Any error in HSE06's gap passes into these energies.", "These further numbers aren't settled. At a charge of 0 the search for a trapped hole found one that is bound by 0.48 eV, but only 23% of it lies on its leading atom. The distortion that traps the hole costs 0.18 eV, so that its light would peak at 2.01 eV.", "These numbers aren't settled, and are only for information. With the Fermi level at the valence-band top, the formation energy came out at 1.23 eV at a charge of +1.", "With the Fermi level less than 1.15 eV below the conduction-band bottom its energy is below zero, so it would form until it had pushed the Fermi level back.", "The depth of the level (0/−1) is nearly all the valence-band top's move to HSE06's and the size correction, so it may in truth be shallow. Only the nearest neighbours are listed, so longer bonds may be left out. HSE06 often makes so wide a gap too narrow, by a few tenths of an eV or, in the widest, by over 2 eV, so levels may lie further from one edge or both than is given, and one just inside the true gap may be missed. The edges' error also passes into the formation energies of charged states, and of those with a shallow or localised carrier."]}, "run_times": {"this_property": ["Our DFT code, r²SCAN single point, 2 runs (8 atoms): 10 s (36 k-points) and 26 s (147 k-points) on 4 vCPUs.", "Our DFT code, r²SCAN single point with band energies, 3 runs (8 atoms): from 5 s (75 k-points, bands at 4 k-points) to 17 s (36 k-points, bands at 39 k-points) on 4 vCPUs (Intel Xeon 6975P-C), summing to 30 s.", "Our DFT code, HSE06 single point with band energies (8 atoms, 75 k-points, bands at 3 k-points): 78 s on 16 vCPUs (AMD EPYC).", "Our DFT code, r²SCAN DFPT Γ-point phonons, permittivity and Born charges with their ground state (8 atoms, 75 k-points, 7×7×7 k-mesh for the density and further k-points of its own for the field's response): 43 s on 16 vCPUs (AMD EPYC).", "pydefect, finite-size charge corrections, 14 runs: 2 to 3 s each on 4 vCPUs (AMD EPYC), summing to 30 s.", "Its runs, timed or not, include those on the perfect crystal, and any on an element, but not those behind its hull of competing phases."]}}